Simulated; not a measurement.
{"material": "amorphous Zr₈₄Ti₁₆ oxide", "nominal_atomic_percent": {"O": 66.67, "Ti": 5.33, "Zr": 28.0}, "how_its_cells_were_made": "The learned potential PET-MAD-S 1.6 cooled 6 melts of about 100 atoms (starting temperature 3600 to 4000 K) at 78 to 250 K/ps, with its pressure corrected to DFT's, to 45% of their starting temperature, and then to 300 K in a few ps. VASP, in r²SCAN+rVV10 without spin, then relaxed each glass's atoms and volume at 0 K. Springs kept the hot anions from pairing. So fast a quench leaves more disorder than a real glass has, and the composition may really crystallise or unmix.", "cell": "Number 2 of 6. One cell's values scatter about the glass's.", "atoms_in_the_cell": {"O": 68, "Ti": 6, "Zr": 28}, "structure": {"method": "A learned potential's quench, last relaxed in r²SCAN+rVV10 by our DFT code.", "cubic_cell_side_angstrom": 10.866, "positions_angstrom": {"O": [[7.76, 3.75, 4.41], [8.91, 5.84, 6.27], [2.59, 9.79, 9.36], [5.4, 10.45, 9.01], [1.31, 0.11, 5.98], [3.44, 6.47, 9.09], [8.81, 9.18, 10.04], [9.92, 3.31, 1.12], [8.99, 9.05, 4.81], [9.74, 0.34, 1.36], [7.03, 7.35, 1.98], [1.46, 2.8, 2.96], [5.49, 2.28, 8.31], [6.57, 5.28, 7.33], [4.81, 6.29, 0.89], [6.57, 10.15, 5.7], [5.72, 9.05, 0.21], [2.13, 2.71, 5.66], [3.67, 3.64, 0.64], [0.4, 7.56, 5.4], [9.96, 6.72, 9.42], [8.71, 6.17, 3.84], [7.78, 2.15, 6.92], [2.71, 5.5, 2.09], [6.67, 4.79, 2.31], [1.23, 8.8, 7.41], [8.01, 1.05, 3.94], [4.69, 9.73, 3.86], [5.26, 1.69, 5.48], [8.25, 1.97, 9.54], [0.85, 5.6, 0.19], [1.5, 7.83, 2.54], [1.69, 1.31, 0.72], [10.42, 1.28, 4.1], [5.28, 4.51, 9.52], [9.52, 8.35, 7.37], [4.17, 1.25, 10.86], [5.09, 1.32, 2.46], [7.11, 9.68, 2.94], [7.07, 6.98, 9.67], [2.32, 4.04, 9.39], [10.83, 2.94, 9.37], [9.53, 8.48, 2.38], [2.56, 0.58, 3.45], [10.19, 3.84, 4.39], [2.64, 1.71, 8.18], [10.48, 2.47, 6.81], [2.86, 8.46, 5.21], [5.2, 4.95, 4.88], [6.97, 8.22, 7.48], [3.73, 3.56, 3.43], [7.72, 4.26, 10.61], [2.0, 5.49, 4.84], [4.54, 7.24, 3.47], [0.08, 5.54, 2.91], [9.08, 5.88, 1.09], [0.85, 5.32, 7.03], [3.55, 9.44, 1.57], [8.9, 4.59, 8.48], [4.27, 10.2, 6.73], [0.68, 8.44, 0.02], [4.24, 6.98, 6.69], [7.75, 10.6, 8.01], [0.45, 9.82, 3.96], [3.7, 4.29, 7.23], [6.74, 7.5, 4.86], [10.73, 0.16, 9.28], [9.63, 10.74, 6.43]], "Ti": [[4.68, 5.61, 8.04], [0.06, 9.44, 5.77], [1.68, 4.61, 3.25], [1.33, 1.46, 4.46], [8.1, 7.91, 3.39], [8.16, 9.39, 6.5]], "Zr": [[10.75, 1.56, 0.18], [7.12, 5.48, 5.26], [7.17, 3.51, 8.79], [6.97, 9.1, 9.45], [9.0, 2.35, 5.23], [10.63, 8.88, 9.28], [4.71, 5.32, 2.8], [4.02, 10.17, 10.59], [2.45, 9.28, 3.37], [8.46, 6.61, 8.09], [8.97, 4.43, 2.6], [2.86, 5.45, 10.82], [6.8, 5.88, 0.49], [10.56, 5.71, 5.14], [4.1, 3.32, 5.42], [5.97, 0.6, 7.31], [9.42, 1.25, 8.14], [4.99, 8.52, 5.54], [1.29, 3.39, 7.66], [2.52, 10.6, 7.57], [3.91, 2.76, 9.55], [6.06, 0.48, 3.89], [3.26, 2.0, 1.89], [0.03, 7.21, 1.42], [5.4, 8.58, 2.18], [9.89, 4.71, 10.29], [9.43, 10.55, 3.13], [2.13, 7.01, 6.5]]}}, "density": {"method": "The volume that VASP's r²SCAN+rVV10 gave after the learned potential's quench.", "known_error": "It was 4% from the measured density (root mean square) in 45 oxide glasses and dense films.", "g_per_cm3": 5.09}, "thermal_conductivity": {"method": "Calculated by the harmonic theory of Allen and Feldman, in r²SCAN+rVV10 without spin, by our plane-wave PAW DFT code. That relaxed the cell's atoms again at its volume, to 0.003 eV/Å, and found its force constants by perturbation theory, at 500 eV and Γ. They were interpolated to 4×4×4 wavevectors, with the long-ranged forces of the Born charges. A mode's diffusivity sums its couplings to the others by the heat flux, and we gave that sum's delta function a Gaussian's standard deviation of 1.1 meV, which is four spacings of the lower half of the modes. The modes have Bose–Einstein statistics, and the structure is frozen at every temperature. Anharmonicity, the long free paths of sound waves, any electrons' heat and a film's interfaces are left out.", "known_error": "It usually reads low, and it failed its check on films. For about 55 bulk oxide glasses at room temperature, it gave a median 0.8 of the measured value, and 0.65 to 1.1 for eight in ten. About a quarter of those were measured as diffusivities, which we multiplied by our own heat capacities. For 19 oxide and nitride films the median was 0.8 too, but that range was 0.5 to 1.6, and it predicted the changes between one laboratory's films no better than assuming none. In–Zn and In–Ga–Zn oxides read 0.45 to 0.75, and no oxide of Hf or Zr could be checked. Other temperatures are nearly unchecked, and the cold values can be much lower still, as Si₃N₄'s was at 100 K.", "at_300_k_w_per_m_k": 1.0, "along_x_y_and_z_at_300_k_w_per_m_k": [1.0, 0.953, 1.05], "by_temperature_w_per_m_k": {"100 K": 0.476, "150 K": 0.68, "200 K": 0.827, "250 K": 0.93, "300 K": 1.0, "400 K": 1.09, "500 K": 1.14, "600 K": 1.17}}, "dielectric_response": {"method": "Perturbation theory in r²SCAN+rVV10 by our DFT code, on a shifted 2×2×2 mesh, with the ions' part from the harmonic modes at Γ. One soft mode can dominate that part in a cell.", "known_error": "These weren't themselves checked against measurements. In 356 oxide cells both constants were a median 2% above those of a method in VASP, whose static constant erred by about 25% against measured oxides. That one was 1.6 to 1.8 times too high for five of nine films with much La or Zr, and only 0.4 to 0.6 of the four highest measured constants, those of Nb₂O₅, SrTa₂O₆, LaLuO₃ and a bismuth borate.", "electronic_dielectric_constant": 4.75, "static_dielectric_constant": 23.7, "mean_born_charges_e": {"O": -2.58, "Ti": 4.92, "Zr": 5.2}}, "notes_on_the_results": {"remarks": ["2 of the 6 melts showed Bragg peaks at first, and ended amorphous only when cooled again, faster."]}, "run_times": ["r²SCAN+rVV10 relaxation, perturbation theory with a field and Allen–Feldman sums in our DFT code (102 atoms): 559 s on 16 vCPUs (AMD EPYC)."]}